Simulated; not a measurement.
{"formula": "Ti2MnNiPt2Ga2", "space_group": "P-4m2", "property": "orbital make-up of the electronic states", "method": {"name": "r²SCAN, with Löwdin's projections of the states", "program": "our DFT code", "known_error": "In our tests on 61 crystals, our DFT code and VASP agreed within 0.05 eV on a centre and 1 point on a share nine times in ten, but another choice of orbitals often changes a share by 10 to 60% of itself, and typically moves a centre by 0.1 eV, or by 0.3 for an early metal's d and 0.7 for a metal's p."}, "notes": ["Our DFT code projects the states on free atoms' orbitals, made orthogonal by Löwdin's method, and our own script averages over energy, so counts and shares are approximate.", "A shell's centre is the mean energy of the middle 80% of its filled states, over all its element's atoms, and its marks are the means around their 10% and 90% points. Its count includes its share of the bonds, so a formally empty shell has one too.", "Energies are from the Fermi level, and states are counted down to −12 eV, or −17 for Ti 3d, Ga 4s and Ga 4p. A shell may have gaps between its marks, so its centre is a mean and needn't be a level. Weight in a distant band can pull a mark far out, and the centre too.", "Densities of states are of both spins, and are converged to about 5%, except beside narrow peaks and in dips. Those at the Fermi level are averaged over about 0.1 eV, so beside a steep edge they take in its tail.", "The rest of the states lies in shells that aren't named, such as most elements' outer s, or in no orbital, as between the atoms. Most metals' empty p shells aren't projected on, so their neighbours' counts and shares take in part of that weight.", "These states are calculated without spin–orbit coupling, which would split Pt 5d.", "The remaining notes are on the crystal's structure and ground state.", "r²SCAN can give a metal moments that are too large, or that the real one lacks, and can choose the wrong order."], "caution": "The crystal's structure or ground state is in some doubt; see the notes after the results.", "structure": {"cell": {"a": 3.944, "c": 7.335}, "sites": [["Ti", "2g", 0, 0.5, 0.2593], ["Mn", "1a", 0, 0, 0], ["Ni", "1c", 0.5, 0.5, 0.5], ["Pt", "1b", 0.5, 0.5, 0], ["Pt", "1d", 0, 0, 0.5], ["Ga", "2g", 0, 0.5, 0.7453]], "relaxed_in": "r²SCAN", "starting_structure": "a calculated one from the Open Quantum Materials Database"}, "values": {"filled_shells": {"Ti 3d": {"electrons_per_atom": 2.9, "centre_eV": -2.51, "lower_mark_eV": -5.8, "upper_mark_eV": -0.4}, "Mn 3d": {"electrons_per_atom": 5.7, "centre_eV": -2.86, "lower_mark_eV": -5.0, "upper_mark_eV": -0.9}, "Ni 3d": {"electrons_per_atom": 8.8, "centre_eV": -2.29, "lower_mark_eV": -3.9, "upper_mark_eV": -1.3}, "Pt 5d": {"electrons_per_atom": 8.9, "centre_eV": -4.5, "lower_mark_eV": -5.9, "upper_mark_eV": -2.4}, "Ga 4s": {"electrons_per_atom": 1.2, "centre_eV": -7.71, "lower_mark_eV": -9.6, "upper_mark_eV": -2.6}, "Ga 4p": {"electrons_per_atom": 2.7, "centre_eV": -3.91, "lower_mark_eV": -6.8, "upper_mark_eV": -0.9}}, "states_at_the_fermi_level_per_eV_per_atom": 0.61, "mean_states_per_eV_per_atom_in_ranges_from_the_fermi_level": {"−1.5 to 0 eV": 0.51, "−0.3 to 0 eV": 0.46, "0 to 0.3 eV": 0.79, "0 to 1.5 eV": 0.85}, "shares_at_the_fermi_level_percent": {"Ti 3d": 39, "Mn 3d": 18, "Pt 5d": 13, "Ga 4p": 11, "Ni 3d": 10, "Ga 4s": 1, "the rest": 8}, "states_at_the_fermi_level_per_eV_per_atom_of_its_element": {"Ti 3d": 0.96, "Mn 3d": 0.86, "Ni 3d": 0.51, "Pt 5d": 0.31, "Ga 4s": 0.028, "Ga 4p": 0.26}}, "ground_state": {"method": "r²SCAN", "program": "our DFT code", "energy_above_hull_meV_per_atom": 84, "magnetic_order": "ferrimagnetic"}, "notes_on_the_results": {"notes": ["Within 1.5 eV of the Fermi level the density of states, per eV and atom and averaged over about 0.1 eV, is highest (1.04) at +1.45 eV. Within 1.5 eV of the Fermi level it is lowest (0.40) at −1.05 eV.", "The remaining notes are on the crystal's structure and ground state.", "The crystal's relaxation moved far from the starting structure.", "In its magnetic order, a distortion strains the crystal by up to 1.0% and shifts atoms by up to 0.05 Å, which is averaged out in the structure that is given."]}, "run_times": {"this_property": ["Our DFT code, r²SCAN single point with density of states (16 atoms, 225 k-points, 1,700-point k-mesh for the density of states, spin-polarised): 4.2 min on 16 vCPUs (AMD EPYC)."]}}